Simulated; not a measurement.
{"formula": "K2IrAgH6", "space_group": "P-3m1", "property": "Bader charges", "method": {"name": "r²SCAN, with Bader's analysis of the density", "program": "our DFT code", "known_error": "In our tests on over 100 crystals, our DFT code's and VASP's mean charges of an element differed by 0.01 e in the median, and by about 0.3 e at most, in perchlorates, where our DFT code's match a calculation with all the electrons."}, "notes": ["A Bader charge is not an oxidation state: in a salt it's usually smaller, and in an alloy it also counts how the atoms share the space.", "Our own script averages the atoms' charges, and gives any maximum of the density on a bond between two like atoms of a non-metal or metalloid to those atoms.", "The values leave out spin–orbit coupling.", "The remaining notes are on the crystal's structure and ground state.", "The gap in r²SCAN is typically 20 to 30% too narrow, by our tests.", "With spin–orbit coupling a gap in r²SCAN is usually too narrow, so it needn't be nearer the real one than the gap without."], "structure": {"cell": {"a": 5.715, "c": 5.36}, "sites": [["K", "2d", "1/3", "2/3", 0.2127], ["Ir", "1a", 0, 0, 0], ["Ag", "1b", 0, 0, 0.5], ["H", "6i", 0.1415, 0.8585, 0.8271]], "relaxed_in": "r²SCAN", "starting_structure": "a calculated one from the Alexandria database"}, "values": {"mean_charges_e": {"K": 0.83, "Ir": 0.09, "Ag": 0.22, "H": -0.33}, "mean_basin_volumes_Å3": {"K": 22.6, "Ir": 18.7, "Ag": 26.9, "H": 9.9}}, "ground_state": {"method": "r²SCAN", "program": "our DFT code", "energy_above_hull_meV_per_atom": 31, "magnetic_order": "none"}, "run_times": {"this_property": ["Our DFT code, r²SCAN single point with Bader charges (10 atoms, 336 k-points): 7 s on 4 vCPUs (Intel Xeon)."]}}